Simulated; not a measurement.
{"formula": "Ge2BrF4", "space_group": "C2", "property": "relaxed structure and formation energy", "method": {"name": "r²SCAN+rVV10", "program": "dft", "known_error": "On layered crystals in our tests, it missed measured formation enthalpies by 0.08 eV per atom and volumes by 1.9% on average; but in 131 F-rich crystals, r²SCAN+rVV10, mostly without a U, made every volume smaller than the measured one, by 6% on average. Its competing phases and elements may have used any of our builds. Put on one zero, their energies agreed within 0.13 meV per atom in nine of ten, but about one magnetic run in fifty ended in another state."}, "notes": ["The hull is built from a list of measured and predicted phases of these elements, in the same method. Most of those were relaxed by a learned potential and then loosely by DFT, which in a few left the potential's cell as it was.", "A label such as Ge1 counts that element's sites, in the structure's order.", "Our list of phases has no other structure of this formula, so none was compared.", "The gap of a halide in r²SCAN+rVV10 is typically 25 to 35% too narrow, by our tests."], "values": {"formation_energy_eV_per_atom": -1.973, "energy_above_hull_meV_per_atom": 53, "cohesive_energy_eV_per_atom": 3.85, "band_gap_eV": 3.76, "gap_is_direct": false, "least_direct_gap_eV": 3.8, "density_g_per_cm3": 3.91, "volume_Å3_per_atom": 18.27, "magnetic_order": "none", "dimensions_of_bonding": 2, "is_polar": true, "nearest_neighbours_Å": {"Ge–F": 1.77, "Ge–Br": 2.51}, "neighbours": {"Ge1": "2 F at 2.30 Å and 2 Br at 2.51 Å [GeF₂Br₂, all to one side, with angles of 82, 85, 96 and 161°]", "Ge2": "6 F (2 at 1.77, 2 at 1.80 and 2 at 1.86 Å) [GeF₆ octahedron]", "Ge3": "2 F at 1.77 and 2.05 Å (87° apart) and 1 Br at 2.64 Å [GeF₂Br trigonal pyramid]", "Br": "2 Ge at 2.51 and 2.64 Å (104° apart)", "F1": "2 Ge at 1.80 and 2.30 Å (122° apart)", "F2": "2 Ge at 1.86 and 2.05 Å (119° apart)", "F3 and F4": "1 Ge at 1.77 Å"}, "shortest_distances_of_other_pairs_Å": {"Ge–Ge": 3.38}, "lowest_mixture_of_other_formulas": [{"formula": "Ge3F8", "space_group": "P2_1/c", "share_of_atoms": 0.786, "formation_energy_eV_per_atom": -2.425, "structure_is_from": "the Materials Project"}, {"formula": "GeBr2", "space_group": "P2_1/c", "share_of_atoms": 0.214, "formation_energy_eV_per_atom": -0.563, "structure_is_from": "the Materials Project"}], "energy_above_that_mixture_meV_per_atom": 53}, "structure": {"cell": {"a": 13.882, "b": 5.362, "c": 6.988, "beta": 100.42}, "sites": [["Ge", "2a", 0, 0, 0], ["Ge", "2b", 0, 0.1599, 0.5], ["Ge", "4c", 0.1731, 0.5201, 0.3559], ["Br", "4c", 0.1337, 0.6867, 0.995], ["F", "4c", 0.0267, 0.9291, 0.33], ["F", "4c", 0.0303, 0.4092, 0.3363], ["F", "4c", 0.1231, 0.1753, 0.6213], ["F", "4c", 0.1942, 0.2241, 0.258]], "relaxed_in": "r²SCAN+rVV10", "before_relaxation": {"source": "a calculated one from the Alexandria database", "space_group": "P1", "cell": {"a": 6.22, "b": 7.24, "c": 7.262, "alpha": 76.37, "beta": 67.64, "gamma": 87.47}, "sites": [["Ge", "1a", 0, 0, 0], ["Ge", "1a", 0.1701, 0.1362, 0.342], ["Ge", "1a", 0.3657, 0.6618, 0.297], ["Ge", "1a", 0.6123, 0.2545, 0.6753], ["Br", "1a", 0.4927, 0.6092, 0.6054], ["Br", "1a", 0.7706, 0.6681, 0.0396], ["F", "1a", 0.0778, 0.0221, 0.6094], ["F", "1a", 0.2423, 0.236, 0.0702], ["F", "1a", 0.2639, 0.8683, 0.9625], ["F", "1a", 0.3668, 0.3055, 0.3533], ["F", "1a", 0.4069, 0.964, 0.2809], ["F", "1a", 0.7775, 0.3129, 0.812], ["F", "1a", 0.9246, 0.3015, 0.4026], ["F", "1a", 0.969, 0.9634, 0.3183]]}}, "notes_on_the_results": {"notes": ["DFT reaches this structure both by itself and after a learned potential has taken the relaxation's first steps. No distortion of lower symmetry was looked for, except any that an order of spins or orbitals brings, so the crystal may be unstable against one.", "The crystal's relaxation began in space group P1 with 14 atoms in the primitive cell, and ended within 0.03 Å of the higher symmetry of space group C2.", "Through its 2 Br and 2 F, Ge1 shares corners with 4 Ge (Ge–F/Br–Ge 104 to 122°). Through its 6 F, Ge2 shares corners with 4 Ge (Ge–F–Ge 119 to 122°). Through its 1 Br and 2 F, Ge3 shares corners with 2 Ge (Ge–F/Br–Ge 104 to 119°).", "The strongest bonds, judged by their lengths, form layers, and the shortest contact between those is Ge–F at 2.93 Å.", "The formation energy is relative to diamond Ge, solid Br₂ and F₂ molecules.", "No moments survive from a start with parallel spins.", "The band gap is indirect, from the zone-boundary point k = (0.5, 0.5, −0.5) to the zone-boundary point k = (1, 0, −0.5). The least direct gap lies at the zone-boundary point k = (1, 0, −0.5). Here k is in the reciprocal axes of the conventional cell."]}, "run_times": {"relaxation_and_ground_state": ["The learned potential PET-MAD, first guess at the structure, which DFT may not use (14 atoms): 17 s on 4 vCPUs (AMD EPYC).", "r²SCAN+rVV10 single point, 2 runs (14 atoms, 36 k-points, spin-polarised): 13 to 15 s each on 16 vCPUs (Intel Xeon).", "r²SCAN+rVV10 relaxation, 5 runs (14 atoms): from 12 s (36 k-points, 9 steps) to 34 s (175 k-points, 2 steps) on 16 vCPUs (Intel Xeon), summing to 96 s.", "r²SCAN+rVV10 single point with band energies, 3 runs (14 atoms, 45 k-points): from 11 s (bands at 30 k-points) to 20 s (bands at 156 k-points) on 16 vCPUs (Intel Xeon), summing to 49 s.", "Together these used 47 vCPU-minutes."]}}